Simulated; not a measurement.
{"material": "amorphous SiO₂/largely crystalline HfO₂ with an oxide layer of 75% Ca and 25% Li", "family": "dipole layers between amorphous silica and largely crystalline hafnia", "design": {"dopant": "Ca", "codopant": "Li", "share": 25}, "added_cations_1e14_per_cm2": {"Ca": 5.44, "Li": 1.81}, "method": "Learned potentials made this structure. NEP89 quenched the two films, and PET-MAD relaxed them, and then, with every mass set to 25 u, melted the middle of the stack at 5000 K, held it at 3200 K for 4.5 ps, cooled it to 1400 K in 9 ps and then to 100 K, and relaxed it. r²SCAN at 500 eV (PAW, Γ point, dipole correction) then relaxed it for up to 12 steps, towards 0.12 eV/Å. Atoms tagged 0 stayed where the potentials put them, and those tagged 2 moved as one body. The undoped stacks' and crystalline oxides' values were calculated beforehand in the DFT code, with the same PAW files. A threshold shift is the vacuum step of a blank, which is the same stack with a layer of HfO₂, less this stack's.", "check_against_measurements": "This method missed its check: for six elements, differences between mean shifts were 0.32 V off, where 0.25 was allowed and predicting no change gives 0.44. That supports a large change's direction, and not its size. The other quantities are unchecked. No measured shift was compared for Ca. No measured shift was compared for Li.", "limits": "There is no silicon channel, gate metal or fixed charge, and the layer was put at the interface by hand. The potentials have no explicit long-range electrostatics. PET-MAD's energies favour large dipoles more than r²SCAN's do, so it probably exaggerates differences between layers. The slab's free faces can set its gap. The melt's height is fixed by an assumed volume for each oxide, which the added thickness mostly repeats.", "note": "This is one small glass. Its step scatters from glass to glass by 0.6 to 1.2 V, depending on the layer, so only the mean of many is a prediction. A state's shares are as the DFT code divides it among the atoms, and another division would give other shares.", "zero_of_the_shifts": "The blank only adds HfO₂ to HfO₂, which should shift nothing, yet its vacuum step lies 0.26 ± 0.05 V from that of the stack with no layer, for an unknown cause. So the zero of these shifts is unsure by about that much, and those from the blank were mostly more negative than the measured ones.", "threshold_shift_of_all_cells_V": {"mean": -0.834, "standard_error": 0.082, "cells": 124, "mean_from_the_stack_with_no_layer": -0.563}, "r2SCAN": {"vacuum_step_hafnia_less_silica_eV": -0.819, "slab_gap_eV": 4.538, "highest_filled_state_shares": {"O": 0.95, "Si": 0.0, "Hf": 0.05, "Ca": 0.0, "Li": 0.0}, "lowest_empty_state_shares": {"O": 0.41, "Si": 0.0, "Hf": 0.58, "Ca": 0.0, "Li": 0.0}, "threshold_shift_V": -1.036, "largest_force_left_eV_per_angstrom": 0.078, "dopants": {"Ca": {"effective_coordination_number": 4.18, "oxygen_bond_angstrom": 2.323, "share_of_its_oxygens_on_Si": 0.7, "share_of_its_oxygens_on_Hf": 0.4}, "Li": {"effective_coordination_number": 3.53, "oxygen_bond_angstrom": 1.935, "share_of_its_oxygens_on_Si": 0.88, "share_of_its_oxygens_on_Hf": 0.12}}, "Si_O_Si_bridges": 40, "oxygens_on_one_Si": 17, "O_O_bonds": 0}, "structure_from_the_learned_potentials": {"cell_angstrom": [10.5, 10.5, 28.0], "elements": "O O O O O O O O O O Si O O Si O Si O Si Si Si O O Si O Si Si O O O O O O O O O Si Si Si Si O O O O Si Si Si Si O O O O O O Si O Si Si Si O Si Si O O O Si O O O O O O O Hf O O Hf O O O Hf Hf O Hf O Hf Hf Hf Hf O Hf O O Hf O O O Hf Hf Hf O O O O O O O O O O O O Hf Hf O Hf Hf O O O Hf O O Hf O O O O O Hf O O O O O O Hf O O Hf O O O O Hf O O Ca Ca Li Ca O O O Ca Ca O Ca O Li", "tags": "000000101001100110010111001110000001011111110011010100101011101010111111111211222211112211212122112222211112221211221211111121212122122122112222111111111111111", "positions_angstrom": [[5.554, 1.892, 6.132], [6.562, 4.452, 5.624], [10.26, 9.547, 7.57], [0.335, 1.472, 8.688], [4.855, 10.169, 7.497], [3.696, 0.195, 5.156], [0.09, 4.03, 9.584], [0.95, 10.071, 5.243], [2.592, 3.37, 14.512], [6.982, 8.707, 7.598], [5.445, 3.518, 6.426], [3.291, 0.813, 14.606], [4.617, 0.396, 11.94], [2.313, 3.588, 6.06], [0.058, 5.784, 7.835], [3.472, 7.417, 9.507], [10.082, 7.056, 12.885], [0.138, 5.9, 6.221], [1.889, 1.726, 8.292], [3.332, 2.191, 15.455], [4.656, 7.613, 8.402], [2.838, 8.81, 9.9], [2.462, 9.878, 14.729], [7.936, 3.775, 9.591], [2.177, 0.62, 5.616], [10.296, 10.442, 8.898], [9.319, 4.767, 11.723], [2.104, 2.628, 11.993], [9.288, 2.223, 11.096], [8.821, 9.131, 5.539], [3.919, 3.954, 5.968], [5.776, 3.847, 8.016], [0.394, 7.495, 5.871], [2.238, 0.575, 7.224], [6.264, 9.827, 5.356], [5.481, 1.71, 11.65], [7.304, 8.705, 5.984], [2.975, 3.055, 10.647], [1.112, 5.338, 9.252], [5.168, 7.779, 15.123], [6.753, 1.375, 10.692], [6.482, 5.884, 9.894], [4.35, 6.954, 10.859], [0.062, 5.787, 12.03], [7.601, 5.665, 6.066], [6.919, 4.729, 8.82], [8.306, 0.932, 10.899], [6.15, 2.362, 13.002], [7.612, 5.646, 7.689], [2.3, 6.506, 8.82], [9.173, 5.46, 5.62], [8.531, 0.018, 12.234], [2.057, 3.175, 7.607], [10.387, 9.056, 6.027], [8.732, 0.168, 9.493], [5.102, 0.3, 6.012], [5.959, 7.236, 10.63], [5.566, 8.991, 8.362], [0.589, 6.33, 10.576], [1.429, 3.328, 13.313], [9.297, 3.704, 10.461], [7.103, 7.134, 5.529], [0.867, 10.046, 14.538], [1.957, 2.213, 5.194], [6.388, 6.721, 15.394], [1.336, 4.87, 5.71], [6.094, 8.797, 9.928], [2.873, 9.232, 16.207], [2.449, 4.411, 10.001], [0.402, 9.646, 10.16], [2.738, 1.715, 9.675], [4.55, 2.94, 11.027], [3.035, 0.631, 18.715], [1.122, 4.407, 19.134], [8.173, 6.953, 19.134], [1.243, 7.253, 21.312], [6.509, 9.105, 17.24], [7.899, 7.282, 15.466], [8.242, 5.887, 22.788], [9.993, 4.588, 22.416], [4.745, 2.004, 21.315], [4.745, 5.884, 22.784], [9.872, 5.542, 18.738], [6.854, 1.442, 17.131], [1.114, 3.109, 17.592], [8.308, 8.227, 17.513], [6.491, 9.837, 22.414], [6.495, 4.591, 22.415], [8.024, 3.174, 15.402], [6.428, 0.3, 18.643], [6.491, 8.364, 21.022], [4.618, 4.462, 18.818], [1.242, 2.002, 21.316], [4.476, 9.772, 18.453], [1.241, 8.693, 22.837], [8.241, 0.635, 22.791], [4.652, 8.196, 17.244], [10.07, 0.248, 18.67], [9.991, 9.838, 22.415], [2.994, 3.114, 21.03], [9.993, 3.114, 21.028], [8.24, 8.694, 22.834], [4.746, 3.444, 22.841], [1.241, 1.757, 19.172], [1.45, 9.76, 18.558], [4.812, 7.106, 19.139], [7.937, 4.435, 18.512], [4.739, 0.635, 22.786], [9.993, 8.364, 21.025], [2.993, 8.365, 21.024], [2.464, 4.444, 16.983], [8.242, 7.252, 21.309], [2.902, 5.508, 18.713], [1.161, 6.967, 19.049], [4.742, 7.253, 21.31], [2.994, 4.588, 22.417], [8.39, 1.752, 19.21], [1.243, 5.883, 22.785], [4.783, 2.821, 15.687], [6.219, 5.512, 18.827], [9.88, 6.83, 17.231], [10.011, 4.214, 17.084], [6.296, 3.408, 14.608], [3.049, 6.931, 17.254], [8.244, 3.445, 22.841], [1.141, 7.088, 15.388], [9.99, 5.835, 20.829], [2.642, 1.774, 16.901], [8.243, 2.002, 21.316], [4.764, 1.614, 19.221], [1.242, 3.442, 22.844], [2.985, 0.586, 20.83], [6.039, 6.386, 16.985], [2.993, 5.837, 20.83], [9.988, 0.586, 20.831], [1.169, 8.064, 17.2], [4.742, 8.692, 22.838], [6.49, 0.586, 20.83], [8.343, 2.752, 17.408], [8.28, 9.736, 18.925], [1.24, 0.634, 22.789], [6.494, 5.836, 20.827], [6.495, 3.115, 21.027], [2.991, 9.84, 22.415], [0.152, 2.654, 13.908], [6.12, 5.386, 14.508], [5.108, 8.923, 12.989], [2.912, 5.792, 15.24], [0.901, 8.144, 13.846], [9.758, 5.87, 15.166], [10.05, 1.61, 17.117], [9.946, 9.328, 17.072], [6.746, 7.566, 11.987], [8.838, 8.477, 11.458], [2.422, 10.335, 11.374], [1.175, 4.952, 12.974], [9.609, 0.86, 14.366], [2.903, 8.983, 13.44], [1.126, 8.084, 9.527]]}, "structure_after_r2SCAN": {"cell_angstrom": [10.5, 10.5, 28.0], "elements": "O O O O O O O O O O Si O O Si O Si O Si Si Si O O Si O Si Si O O O O O O O O O Si Si Si Si O O O O Si Si Si Si O O O O O O Si O Si Si Si O Si Si O O O Si O O O O O O O Hf O O Hf O O O Hf Hf O Hf O Hf Hf Hf Hf O Hf O O Hf O O O Hf Hf Hf O O O O O O O O O O O O Hf Hf O Hf Hf O O O Hf O O Hf O O O O O Hf O O O O O O Hf O O Hf O O O O Hf O O Ca Ca Li Ca O O O Ca Ca O Ca O Li", "tags": "000000101001100110010111001110000001011111110011010100101011101010111111111211222211112211212122112222211112221211221211111121212122122122112222111111111111111", "positions_angstrom": [[5.554, 1.892, 6.132], [6.562, 4.452, 5.624], [10.26, 9.547, 7.57], [0.335, 1.472, 8.688], [4.855, 10.169, 7.497], [3.696, 0.195, 5.156], [0.122, 4.054, 9.595], [0.95, 10.071, 5.243], [2.658, 3.662, 14.184], [6.982, 8.707, 7.598], [5.445, 3.518, 6.426], [3.108, 1.063, 14.275], [4.523, 0.523, 11.69], [2.313, 3.588, 6.06], [0.058, 5.784, 7.835], [3.429, 7.478, 9.465], [9.862, 7.218, 12.649], [0.138, 5.9, 6.221], [1.889, 1.726, 8.292], [3.208, 2.422, 15.155], [4.656, 7.613, 8.402], [2.852, 8.891, 9.877], [2.25, 10.148, 14.423], [7.97, 3.783, 9.531], [2.177, 0.62, 5.616], [10.296, 10.442, 8.898], [9.264, 4.833, 11.654], [1.936, 2.816, 11.83], [9.239, 2.257, 11.08], [8.821, 9.131, 5.539], [3.919, 3.954, 5.968], [5.776, 3.847, 8.016], [0.394, 7.495, 5.871], [2.238, 0.575, 7.224], [6.264, 9.827, 5.356], [5.422, 1.814, 11.451], [7.304, 8.705, 5.984], [2.924, 3.18, 10.558], [1.095, 5.403, 9.196], [4.816, 7.988, 14.758], [6.679, 1.492, 10.455], [6.438, 5.847, 9.904], [4.269, 6.963, 10.823], [-0.06, 5.946, 11.882], [7.601, 5.665, 6.066], [6.919, 4.729, 8.82], [8.205, 1.014, 10.784], [6.128, 2.402, 12.796], [7.612, 5.646, 7.689], [2.243, 6.624, 8.755], [9.173, 5.46, 5.62], [8.311, 0.105, 12.12], [2.057, 3.175, 7.607], [10.387, 9.056, 6.027], [8.714, 0.203, 9.434], [5.102, 0.3, 6.012], [5.888, 7.187, 10.628], [5.566, 8.991, 8.362], [0.505, 6.426, 10.441], [1.369, 3.582, 13.162], [9.307, 3.734, 10.428], [7.103, 7.134, 5.529], [0.669, 10.35, 14.191], [1.957, 2.213, 5.194], [6.046, 6.94, 15.017], [1.336, 4.87, 5.71], [6.096, 8.776, 9.935], [2.611, 9.544, 15.915], [2.464, 4.533, 9.865], [0.36, 9.662, 10.174], [2.74, 1.782, 9.654], [4.493, 3.099, 10.942], [2.709, 0.884, 18.313], [0.795, 4.664, 18.723], [7.829, 7.224, 18.73], [0.894, 7.522, 20.897], [6.174, 9.391, 16.836], [7.555, 7.504, 15.097], [7.894, 6.156, 22.373], [9.644, 4.857, 22.002], [4.397, 2.273, 20.9], [4.397, 6.154, 22.369], [9.533, 5.812, 18.343], [6.62, 1.66, 16.705], [0.795, 3.389, 17.156], [7.968, 8.502, 17.116], [6.142, 10.106, 21.999], [6.147, 4.86, 22.0], [7.778, 3.564, 15.045], [6.102, 0.57, 18.231], [6.143, 8.633, 20.607], [4.263, 4.724, 18.405], [0.893, 2.271, 20.901], [4.164, 10.024, 18.123], [0.893, 8.962, 22.422], [7.892, 0.904, 22.376], [4.333, 8.462, 16.896], [9.731, 0.523, 18.261], [9.642, 10.108, 22.0], [2.645, 3.383, 20.616], [9.644, 3.383, 20.614], [7.891, 8.963, 22.419], [4.398, 3.713, 22.426], [0.906, 2.027, 18.747], [1.096, 10.03, 18.167], [4.483, 7.363, 18.746], [7.6, 4.703, 18.13], [4.391, 0.904, 22.372], [9.644, 8.633, 20.61], [2.644, 8.634, 20.61], [2.1, 4.758, 16.543], [7.894, 7.521, 20.895], [2.556, 5.77, 18.298], [0.817, 7.23, 18.661], [4.393, 7.522, 20.895], [2.645, 4.857, 22.002], [8.068, 2.025, 18.809], [0.895, 6.152, 22.37], [4.679, 2.94, 15.474], [5.874, 5.756, 18.432], [9.551, 7.115, 16.853], [9.676, 4.495, 16.711], [6.044, 3.634, 14.274], [2.712, 7.221, 16.878], [7.895, 3.714, 22.426], [0.828, 7.406, 15.035], [9.642, 6.104, 20.414], [2.373, 2.063, 16.525], [7.894, 2.271, 20.902], [4.43, 1.887, 18.793], [0.894, 3.711, 22.429], [2.637, 0.855, 20.415], [5.707, 6.643, 16.611], [2.644, 6.106, 20.416], [9.64, 0.855, 20.416], [0.834, 8.344, 16.836], [4.394, 8.962, 22.423], [6.141, 0.856, 20.416], [8.035, 3.029, 17.03], [7.945, 10.0, 18.534], [0.891, 0.903, 22.374], [6.146, 6.105, 20.412], [6.147, 3.384, 20.612], [2.643, 10.109, 22.0], [0.15, 2.956, 13.92], [5.738, 5.594, 14.161], [4.906, 9.048, 12.678], [2.642, 6.163, 14.817], [0.587, 8.462, 13.547], [9.436, 6.106, 14.843], [9.726, 1.88, 16.693], [9.595, 9.617, 16.655], [6.625, 7.546, 11.996], [8.582, 8.594, 11.287], [2.293, 10.49, 11.267], [1.106, 5.203, 12.821], [9.415, 1.181, 14.157], [2.698, 9.198, 13.178], [1.11, 8.122, 9.552]]}, "run_times": ["melt and quench of 2 cells with the learned potential PET-MAD, 64 runs (159 atoms): 1,928 to 5,851 s each on 4 vCPUs (AMD EPYC, Intel Xeon).", "r²SCAN relaxation, 124 runs (159 atoms): 124 to 1,254 s each on 16 vCPUs (AMD EPYC, Intel Xeon).", "HSE06 single point, 4 runs (159 atoms): 362 to 1,818 s each on 16 vCPUs (AMD EPYC, Intel Xeon)."]}